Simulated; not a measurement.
{"material": "Rh(001) on WO₂(111) (tugarinovite structure)", "family": "metal films on ceramics with which they would react", "design": {"metal": "Rh(001)", "substrate": "WO2(111)"}, "interface": "Rh(001) on WO₂(111) (tugarinovite structure)", "metal_structure": "fcc", "model": "A clean film on a clean face, at 0 K. It is strained to a common cell with at least six of its atoms to a layer, and never to a smaller one or a multiple of that, even where the two lattices match, so it usually meets the face at many different sites. The work of adhesion is the work to part them, or twice the metal's surface energy if that is less. The contact angle follows from it by the Young–Dupré equation.", "method": "r²SCAN+rVV10 with PAW at 450 eV, in the DFT code. The learned potential PET-MAD searched for the face's reconstruction and the film's placing, and DFT relaxed the lowest that it found, with the ceramic's lower half held and the film's outer layers rigid. There is no dipole correction. Each material's crystal and surface energy, and an insulator's band edges, were calculated once beforehand, and aren't among this design's timed runs.", "check_against_measurements": {"summary": "This method failed its check. On 45 pairs that would react, changes in the work of adhesion were 1.3 J/m² from those of liquid drops, mostly read at second hand, where 0.45 was allowed and predicting none gives 0.94. Under half of the large changes had the right sign. The drops' works were divided by 0.78, for temperature. A real drop lies on the products of its reaction, while this film lies on the unreacted crystal. The angle was not scored, and the height and any barrier are unchecked.", "properties": {}}, "known_limit": "There is no Hubbard U, and no spin unless the metal is a magnet, so the oxide's metal ions at the cut face may be poorly described.", "warnings": ["To fit the cell, the film is strained by over 7% in one direction, far more than a thick film would hold. The work to part is that strained film's, while the metal's surface energy, which sets the contact angle and caps the work of adhesion, is the unstrained one."], "caution": "Some of these results are doubtful; see the notes after them.", "work_of_adhesion_J_per_m2": 2.7, "work_to_part_J_per_m2": 2.7, "work_to_part_before_sides_relax_J_per_m2": 3.47, "work_to_part_by_PET_MAD_J_per_m2": 2.49, "given_back_as_sides_relax_J_per_m2": {"film": 0.07, "ceramic": 0.7}, "contact_angle_degrees": 97, "metal_surface_energy_J_per_m2": 3.08, "ceramic_surface_energy_mean_of_both_faces_J_per_m2": 2.12, "first_layer_above_highest_ceramic_atom_angstrom": 1.94, "first_layer_to_nearest_ceramic_atom": {"Rh–O": {"least_angstrom": 2.03, "mean_angstrom": 2.64, "film_atoms": 8, "film_atoms_near_the_least": 4, "near_means_within_angstrom": 0.35}, "Rh–W": {"least_angstrom": 2.64, "mean_angstrom": 2.85, "film_atoms": 8, "film_atoms_near_the_least": 4, "near_means_within_angstrom": 0.35}}, "in_the_top_angstrom_of_a_cell_of_the_bare_face": "4 O and 4 W", "area_angstrom2": 54.8, "film_principal_strains": [0.0508, -0.0908], "angle_as_laid_between_film_shortest_in_plane_bond_and_face_shortest_repeat_degrees": 41.2, "k_mesh": [4, 4, 1], "crystals": ["WO₂ is indexed in P21/c, with a = 5.550 Å, b = 4.898 Å, c = 5.660 Å, β = 120.7°, as DFT relaxed it. It started from the Crystallography Open Database's entry 1548686, which PET-MAD relaxed first."], "structure_relaxed_by_PET_MAD": {"cell_angstrom": [[4.809, -5.628, 0.0], [4.935, 5.628, 0.0], [0.0, 0.0, 27.498]], "elements": ["O", "O", "O", "O", "W", "W", "W", "W", "O", "O", "O", "O", "O", "O", "O", "O", "W", "W", "W", "W", "O", "O", "O", "O", "O", "O", "O", "O", "W", "W", "W", "W", "O", "O", "O", "O", "O", "O", "O", "O", "W", "W", "W", "W", "O", "O", "O", "O", "Rh", "Rh", "Rh", "Rh", "Rh", "Rh", "Rh", "Rh", "Rh", "Rh", "Rh", "Rh", "Rh", "Rh", "Rh", "Rh", "Rh", "Rh", "Rh", "Rh", "Rh", "Rh", "Rh", "Rh", "Rh", "Rh", "Rh", "Rh", "Rh", "Rh", "Rh", "Rh"], "positions_angstrom": [[8.43, -0.699, 5.549], [3.389, -3.56, 5.564], [3.521, 2.127, 5.54], [3.635, -0.738, 5.5], [7.28, 0.528, 6.347], [4.581, -2.33, 6.296], [4.653, 3.402, 6.317], [2.529, 0.549, 6.277], [5.902, 1.89, 6.783], [6.012, -0.975, 6.818], [1.217, -0.932, 6.73], [5.84, -3.805, 6.776], [3.616, -1.861, 7.881], [3.498, 0.993, 7.881], [8.269, 0.96, 7.936], [3.657, 3.821, 7.915], [2.306, -0.548, 8.442], [4.844, 2.312, 8.478], [4.74, -3.424, 8.479], [7.073, -0.562, 8.521], [1.027, 0.608, 9.221], [6.224, 3.53, 9.251], [5.995, -2.226, 9.259], [5.734, 0.668, 9.335], [3.759, 2.291, 10.234], [8.154, -0.557, 10.256], [3.314, -0.564, 10.249], [3.685, -3.392, 10.239], [7.146, -2.215, 11.096], [4.658, -5.042, 11.08], [4.693, 0.621, 11.111], [2.317, -2.212, 11.098], [5.798, -0.932, 11.6], [6.03, -3.766, 11.585], [6.085, 1.894, 11.606], [0.952, -0.95, 11.604], [8.474, 1.02, 12.627], [3.41, -1.795, 12.668], [8.264, -1.799, 12.655], [3.58, 1.035, 12.66], [7.177, 2.292, 13.38], [4.727, -0.495, 13.4], [4.796, 5.106, 13.373], [7.081, -3.326, 13.391], [5.869, 3.574, 13.9], [6.068, 0.768, 13.902], [1.174, 0.768, 13.897], [5.788, -2.039, 13.907], [13.26, -0.59, 15.748], [10.848, -2.03, 15.948], [15.777, 0.773, 15.955], [13.238, 2.211, 15.785], [10.9, 0.773, 15.952], [13.175, -3.417, 15.792], [13.34, 5.038, 15.732], [15.722, -2.027, 15.953], [13.962, -2.014, 17.852], [11.557, -3.44, 18.097], [16.445, -0.633, 18.116], [14.003, 0.765, 17.85], [11.568, -0.633, 18.117], [9.132, 0.761, 17.85], [14.024, 3.613, 17.848], [11.621, 2.187, 18.096], [12.772, -2.032, 20.104], [10.336, -2.032, 20.104], [15.239, 0.782, 20.104], [12.803, 0.782, 20.104], [10.367, 0.782, 20.104], [12.74, -4.846, 20.104], [12.835, 3.596, 20.104], [15.208, -2.032, 20.104], [13.974, -3.439, 21.998], [11.538, -3.439, 21.998], [16.441, -0.625, 21.998], [14.005, -0.625, 21.998], [11.569, -0.625, 21.998], [9.134, -0.625, 21.998], [14.037, 2.189, 21.998], [11.601, 2.189, 21.998]]}, "structure_relaxed_by_DFT": {"cell_angstrom": [[4.809, -5.628, 0.0], [4.935, 5.628, 0.0], [0.0, 0.0, 27.498]], "elements": ["O", "O", "O", "O", "W", "W", "W", "W", "O", "O", "O", "O", "O", "O", "O", "O", "W", "W", "W", "W", "O", "O", "O", "O", "O", "O", "O", "O", "W", "W", "W", "W", "O", "O", "O", "O", "O", "O", "O", "O", "W", "W", "W", "W", "O", "O", "O", "O", "Rh", "Rh", "Rh", "Rh", "Rh", "Rh", "Rh", "Rh", "Rh", "Rh", "Rh", "Rh", "Rh", "Rh", "Rh", "Rh", "Rh", "Rh", "Rh", "Rh", "Rh", "Rh", "Rh", "Rh", "Rh", "Rh", "Rh", "Rh", "Rh", "Rh", "Rh", "Rh"], "positions_angstrom": [[8.43, -0.699, 5.549], [3.389, -3.56, 5.564], [3.521, 2.127, 5.54], [3.635, -0.738, 5.5], [7.28, 0.528, 6.347], [4.581, -2.33, 6.296], [4.653, 3.402, 6.317], [2.529, 0.549, 6.277], [5.902, 1.89, 6.783], [6.012, -0.975, 6.818], [1.217, -0.932, 6.73], [5.84, -3.805, 6.776], [3.616, -1.861, 7.881], [3.498, 0.993, 7.881], [8.269, 0.96, 7.936], [3.657, 3.821, 7.915], [2.306, -0.548, 8.442], [4.844, 2.312, 8.478], [4.74, -3.424, 8.479], [7.073, -0.562, 8.521], [1.027, 0.608, 9.221], [6.224, 3.53, 9.251], [5.995, -2.226, 9.259], [5.734, 0.668, 9.335], [3.753, 2.322, 10.243], [8.158, -0.518, 10.268], [3.314, -0.525, 10.259], [3.678, -3.35, 10.246], [7.141, -2.178, 11.075], [4.658, -5.003, 11.056], [4.692, 0.658, 11.092], [2.316, -2.175, 11.078], [5.782, -0.911, 11.603], [6.031, -3.734, 11.594], [6.093, 1.921, 11.613], [0.937, -0.925, 11.605], [8.496, 1.051, 12.638], [3.379, -1.766, 12.682], [8.232, -1.763, 12.669], [3.604, 1.064, 12.675], [7.181, 2.3, 13.374], [4.719, -0.488, 13.388], [4.788, 5.12, 13.359], [7.091, -3.315, 13.39], [5.841, 3.557, 13.875], [6.086, 0.744, 13.876], [1.195, 0.748, 13.871], [5.758, -2.06, 13.884], [13.261, -0.666, 15.728], [10.839, -2.084, 15.896], [15.755, 0.71, 15.905], [13.244, 2.133, 15.75], [10.88, 0.711, 15.904], [13.175, -3.499, 15.758], [13.337, 4.964, 15.712], [15.713, -2.084, 15.901], [13.969, -2.107, 17.834], [11.557, -3.505, 18.031], [16.434, -0.702, 18.05], [14.003, 0.696, 17.835], [11.559, -0.701, 18.05], [9.131, 0.691, 17.835], [14.032, 3.522, 17.831], [11.622, 2.12, 18.031], [12.758, -2.093, 20.066], [10.322, -2.093, 20.066], [15.226, 0.721, 20.066], [12.79, 0.721, 20.066], [10.354, 0.721, 20.066], [12.726, -4.907, 20.066], [12.821, 3.535, 20.066], [15.194, -2.093, 20.066], [13.96, -3.5, 21.96], [11.524, -3.5, 21.96], [16.428, -0.686, 21.96], [13.992, -0.686, 21.96], [11.556, -0.686, 21.96], [9.12, -0.686, 21.96], [14.024, 2.128, 21.96], [11.588, 2.128, 21.96]]}, "notes_on_the_results": {"warnings": ["The first layer's atoms have moved sideways against one another by 0.7 Å in rms, so that layer has turned or rearranged under the rest of the film, and the results are for that structure. In PET-MAD this placing takes 2.49 J/m² to part, against a median of 2.49 for all 16.", "By PET-MAD's energies of known phases, these two would react, by 0.09 eV an atom. This is their contact before any new phase has grown."]}, "run_times": ["search of a film's placings with PET-MAD (80 atoms): 56 s on 16 vCPUs (Intel Xeon).", "r²SCAN+rVV10 relaxation of a slab, 5 runs (32 to 80 atoms): 78 to 506 s each on 16 vCPUs (AMD EPYC, Intel Xeon)."]}